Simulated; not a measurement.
{"formula": "Sc3GeSe2", "space_group": "Immm", "property": "optical response and colour of a metal", "method": {"name": "r²SCAN", "program": "dft", "known_error": "In our tests on 21 metals, its reflectance near 633 nm missed the measured one by 4 percentage points in the median, but by 19 to 28 in copper, TiN and AuAl₂, and in an earlier test by 38 in VN."}, "notes": ["The spectrum is that of independent particles, without local fields or spin–orbit coupling. The free electrons' damping isn't calculated, but taken as 0.1 eV. The transitions between bands are smeared by 0.1 eV, and their lifetimes, which would smooth peaks and dips, are left out.", "A reflectance is a flat surface's at normal incidence, and the colour is that of its mirror reflection in daylight. They and ε are means over polarisations. The film is free-standing and has that mean ε, and the sunlight is AM1.5G. The sphere is far smaller than the wavelength, and a value for a range is a mean over photon energy.", "The lowest plasmon is taken as the first energy at which ε₁ rises through zero with an ε₂ under 2, or under 5 if that zero is sharp. The strongest peak of energy loss can lie far higher. Over 8 eV ε₁ often grazes zero, so the plasmon can be many eV wide, and another zero could have counted. Its energy hasn't been tested against measurement."], "structure": {"cell": {"a": 3.876, "b": 5.466, "c": 11.701}, "sites": [["Sc", "2a", 0, 0, 0], ["Sc", "4i", 0, 0, 0.3427], ["Ge", "2d", 0.5, 0, 0.5], ["Se", "4j", 0.5, 0, 0.169]], "relaxed_in": "r²SCAN", "starting_structure": "a calculated one from the Open Quantum Materials Database"}, "values": {"unscreened_plasma_energy_of_free_electrons_eV": 3.95, "least_unscreened_plasma_energy_over_polarisations_eV": 3.79, "polarisation_of_plasmon_and_onset": "none, as they are those of the mean ε", "lowest_plasmon_eV": 17.97, "interband_onset_eV": null, "reflectance_percent": {"450 nm": 38, "550 nm": 38, "633 nm": 38, "650 nm": 38}, "permittivity_at_633_nm": {"ε1": 7.3, "ε2": 11}, "interband_ε2": {"0.5 eV": 3.3, "0.75 eV": 1.9, "1 eV": 3.7, "1.25 eV": 5.4, "1.5 eV": 7.1, "2 eV": 11, "3 eV": 9.8, "5 eV": 6.3}, "colour_CIELAB": {"L*": 68, "a*": 1, "b*": 0, "C*": 1}, "sunlight_absorbed_by_an_opaque_piece_percent": 59, "daylight_through_a_10_nm_film_percent": 38, "width_of_hyperbolic_range_eV": 0.0, "absorption_of_a_small_sphere_in_water_um2_per_um3": {"400 to 700 nm": 15, "700 to 1350 nm": 9.4}, "mean_interband_ε2_from_800_to_2500_nm": 4.1}, "ground_state": {"method": "r²SCAN", "program": "dft", "energy_above_hull_meV_per_atom": 0, "magnetic_order": "none"}, "notes_on_the_results": {"notes": ["The free electrons' plasma energy is 3.95 eV (3.8 along a, 4.2 along b and 3.8 along c). The mean ε₁ first rises through zero at 1.04 eV, but with an ε₂ of 5.2 that is too damped to count as a plasmon. The lowest zero that is sharp, or has little loss, is the plasmon at 17.97 eV. By axis, the lowest plasmons are: none under 8 eV (a zero at 1.03 eV is too damped) along a, none under 8 eV (a zero at 1.13 eV is too damped) along b and 1.00 eV along c.", "Up to 8 eV, the mean ε₂ of the transitions between bands has local peaks of 11 at 2.1 eV and 7.7 at 5.3 eV. It is already over 1 at 0.3 eV, the lowest energy that is looked at, so no onset is given. A clear window, in which it stays under 1 just above the plasmon, is looked for only where the plasmon lies under 5 eV.", "At 633 nm, depending on the polarisation, it reflects 37% along a, 38% along b and 40% along c, a contrast of 3 points.", "Between 0.5 and 5 eV, a small sphere of it in water absorbs with its most prominent peak at 0.92 eV, where its cross-section for each volume is 21 μm² per μm³ and ε is −3.4 + 3.0i for the polarisation that absorbs most. By 5 eV that cross-section has risen further, to 42. The sphere's plasmon needs ε₁ near −3.5 and a small ε₂.", "From 6.11 eV to 6.78 eV, ε₁ is negative for one polarisation and positive for another, and that is the widest of several such stretches. But to count as hyperbolic it has to be larger in size than ε₂ in both, and no such range is 0.05 eV wide. Within that stretch it comes nearest at 6.31 eV, where ε is −0.46 + 6.3i along a, 0.29 + 7.8i along b and 0.64 + 7.7i along c."]}, "run_times": {"this_property": ["r²SCAN single point with independent-particle optics (6 atoms, 480 k-points, 51 empty bands): 23 min on 4 vCPUs (AMD EPYC)."]}}